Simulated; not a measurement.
{"formula": "Sr3Ru4Ga4", "space_group": "I-43m", "property": "surface energy and work function", "of": {"face": "(1 0 0)", "termination": "2 Ga, with 2 Ru at 0.59 Å beneath it as cut"}, "method": {"name": "r²SCAN on a slab", "program": "dft", "known_error": "In our r²SCAN tests, work functions were 0.2 eV too low on average and up to 0.7 (37 faces of 16 crystals), and five elements' mean surface energies within 21% of measurement; compounds' are untested."}, "notes": ["The surface stress is rough: in our test on one face of a metal, it went from 0.8 to 1.9 N/m with the mesh and the thickness.", "The cut breaks 19.9 Sr–Ga (3.20 to 3.68 Å), 6.6 Ru–Ga (2.48 Å), 6.6 Sr–Ru (3.23 Å) and 3.3 Sr–Sr (3.89 Å) bonds per nm², for the two new faces together.", "The slab is bare and stoichiometric. A learned potential (PET-OMat) chose its cut and starting positions, from which r²SCAN relaxed it. A reconstruction may have been missed, and no other thickness was tried."], "values": {"surface_energy_J_per_m2": 1.42, "work_function_eV": 4.14, "tensile_surface_stress_averaged_over_directions_N_per_m": -0.6, "outer_atoms_move_out_from_slab_middle_A": {"Ga": -0.13}}, "structure": {"cell": {"a": 7.773}, "sites": [["Sr", "6b", 0, 0.5, 0.5], ["Ru", "8c", 0.12, 0.12, 0.12], ["Ga", "8c", 0.3044, 0.3044, 0.3044]], "relaxed_in": "r²SCAN", "starting_structure": "a calculated one from the Open Quantum Materials Database", "slab": {"atoms": 33, "thickness_A": 11.7, "surface_cell": {"a": 7.77, "b": 7.77, "gamma": 90.0}}}, "ground_state": {"method": "r²SCAN", "program": "dft", "energy_above_hull_meV_per_atom": 6, "magnetic_order": "none"}, "run_times": {"this_property": ["The learned potential PET-OMat, first guess at the structure, which DFT may not use (11 atoms): 12 s on 4 vCPUs (AMD EPYC).", "The learned potential PET-OMat, screening and relaxations of candidate slabs, 3 runs (at most 112 atoms): from 61 s (1 face) to 3.5 min (8 faces) on 16 vCPUs (Intel Xeon), summing to 5.9 min.", "r²SCAN relaxation in a fixed cell, 5 runs (cell with vacuum): from 30 s (33 atoms, 25 k-points, 5 steps) to 6.1 min (88 atoms, 12 k-points, 7 steps) on 16 vCPUs (AMD EPYC), summing to 10 min.", "r²SCAN single point, 8 runs: from 28 s (33 atoms, 49 k-points, cell with vacuum) to 4.9 min (88 atoms, 25 k-points, cell with vacuum) on 16 vCPUs, summing to 13 min.", "r²SCAN single point, 2 runs (11 atoms): 2.2 min (833 k-points) and 2.4 min (972 k-points) on 4 vCPUs (AMD EPYC).", "Together these used 8.1 vCPU-hours.", "These runs were for 5 cuts of its faces together."]}}